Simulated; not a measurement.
{"formula": "YRhP", "space_group": "P2_13", "property": "optical response and colour of a metal", "method": {"name": "r²SCAN", "program": "dft", "known_error": "In our tests on 21 metals, its reflectance near 633 nm missed the measured one by 4 percentage points in the median, but by 19 to 28 in copper, TiN and AuAl₂, and in an earlier test by 38 in VN."}, "notes": ["The spectrum is that of independent particles, without local fields or spin–orbit coupling. The free electrons' damping isn't calculated, but taken as 0.1 eV. The transitions between bands are smeared by 0.1 eV, and their lifetimes, which would smooth peaks and dips, are left out.", "A reflectance is a flat surface's at normal incidence, and the colour is that of its mirror reflection in daylight. They and ε are means over polarisations. The film is free-standing and has that mean ε, and the sunlight is AM1.5G. The sphere is far smaller than the wavelength, and a value for a range is a mean over photon energy."], "caution": "Some of these results are doubtful; see the notes after them.", "values": {"unscreened_plasma_energy_of_free_electrons_eV": null, "lowest_plasmon_eV": null, "interband_onset_eV": null, "reflectance_percent": {"450 nm": 53, "550 nm": 49, "633 nm": 50, "650 nm": 49}, "permittivity_at_633_nm": {"ε1": 5.5, "ε2": 20}, "interband_ε2": {"0.5 eV": 38, "0.75 eV": 39, "1 eV": 29, "1.25 eV": 18, "1.5 eV": 20, "2 eV": 19, "3 eV": 11, "5 eV": 7.4}, "colour_CIELAB": {"L*": 75, "a*": 1, "b*": -3, "C*": 3}, "sunlight_absorbed_by_an_opaque_piece_percent": 49, "daylight_through_a_10_nm_film_percent": 24, "absorption_of_a_small_sphere_in_water_um2_per_um3": {"400 to 700 nm": 15, "700 to 1350 nm": 5.0}, "mean_interband_ε2_from_800_to_2500_nm": 28}, "structure": {"cell": {"a": 6.105}, "sites": [["Y", "4a", 0.0848, 0.0848, 0.0848], ["Rh", "4a", 0.4264, 0.4264, 0.4264], ["P", "4a", 0.8126, 0.8126, 0.8126]], "relaxed_in": "r²SCAN", "starting_structure": "a calculated one from the Open Quantum Materials Database"}, "ground_state": {"method": "r²SCAN", "program": "dft", "energy_above_hull_meV_per_atom": 17, "magnetic_order": "none"}, "notes_on_the_results": {"notes": ["In this method it is a semimetal, whose few free carriers depend on how the Fermi level is smeared. Their plasma energy comes out about 1.2 eV, which is too rough to count as a value, and the plasmon gets none either.", "Up to 8 eV, the mean ε₂ of the transitions between bands has a local peak of 8.1 at 4.8 eV. It is already over 1 at 0.3 eV, the lowest energy that is looked at, so no onset is given.", "Between 0.5 and 5 eV, a small sphere of it in water absorbs with its most prominent peak at 3.88 eV, where its cross-section for each volume is 49 μm² per μm³ and ε is −0.18 + 6.9i. The sphere's plasmon needs ε₁ near −3.5 and a small ε₂.", "The remaining notes are on the crystal's structure and ground state.", "Another structure of this formula, one built by analogy with a form of LaRhP, in space group I4_1md, lies 8 meV per atom below the crystal."]}, "run_times": {"this_property": ["r²SCAN single point with independent-particle optics (12 atoms, 250 k-points, 175 bands, k·p interpolation between the k-points): 70 s on 4 vCPUs (Intel Xeon)."]}}